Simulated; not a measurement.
{"formula": "Cu2InF8", "space_group": "C2/m", "property": "magnetic moments under pressure", "method": {"name": "r²SCAN, from cells of slightly less and more volume with the shape and atoms relaxed, at 0 K", "program": "dft", "known_error": "In our tests of r²SCAN on three strongly magnetic metals, the net moment's fall with pressure was within 12% of the measured one in two of them, but three times too small in YFe₂, and in 29 crystals whose d ln m/d ln V was 1 or more, another meta-GGA found no magnetic order in half, and typically differed by a factor of two in the rest."}, "notes": ["The remaining notes are on the crystal's structure and ground state.", "Without a U, r²SCAN can turn an insulating oxide or halide with moments into a metal.", "r²SCAN can give a metal moments that are too large, or that the real one lacks, and can choose the wrong order."], "structure": {"cell": {"a": 9.262, "b": 6.766, "c": 4.258, "beta": 90.99}, "sites": [["Cu", "4i", 0.3833, 0, 0.7499], ["In", "2a", 0, 0, 0], ["F", "4i", 0.1825, 0, 0.7293], ["F", "4i", 0.4093, 0, 0.2489], ["F", "8j", 0.1092, 0.2234, 0.2459]], "relaxed_in": "r²SCAN", "starting_structure": "a calculated one from the Alexandria database"}, "values": {"log_moment_slope_with_log_volume": 0.03, "hydrostatic_bulk_modulus_GPa": 75.4}, "ground_state": {"method": "r²SCAN", "program": "dft", "energy_above_hull_meV_per_atom": 41, "magnetic_order": "antiferromagnetic"}, "notes_on_the_results": {"notes": ["With 2% less and more volume (steps of 0.02 in ln V), and the shape and atoms relaxed, in the same magnetic order, the pressure changes by +1.59 and −1.43 GPa, which is a bulk modulus of 75.4 GPa. Each 1% of volume changes a by 0.41%, b by 0.14% and c by 0.44%, and the angles too.", "The integral of the spin density's size, which is 0.28 μB per atom, changes by −0.06% when squeezed and by +0.05% when stretched, so d ln m/d ln V is 0.03.", "The remaining notes are on the crystal's structure and ground state.", "The ground state's Fermi level lies about 0.6 eV below a gap of about 0.6 eV, with 2 holes between them for every 22 atoms."]}, "run_times": {"this_property": ["r²SCAN relaxation in a fixed cell, 11 runs (22 atoms, 378 k-points, spin-polarised): from 65 s (2 steps) to 2.3 min (4 steps) on 16 vCPUs (AMD EPYC), summing to 20 min."]}}